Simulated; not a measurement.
{"material": "amorphous Si₆₄H₂₇N₉ at 2.093 g/cm³", "nominal_atomic_percent": {"H": 27.0, "N": 9.0, "Si": 64.0}, "how_its_cells_were_made": "Learned potentials (NEPs) cooled 6 melts of about 122 atoms (starting temperature 2600 to 3000 K) at 6.6 to 96 K/ps, at the stated density. Of several coolings of each, the amorphous one of lowest energy was annealed by the learned potential PET-MAD. The amorphous ones were 6 from NEP89. VASP, in r²SCAN+rVV10 without spin, then relaxed each glass's atoms at 0 K. Springs hindered gas molecules from forming while it was hot. The density is an input. So fast a quench leaves far more dangling bonds than a real film has, and the composition may really crystallise or unmix.", "cells": 6, "density": {"method": "It's an input.", "g_per_cm3": 2.09}, "pressure": {"method": "The static pressure at that density, in r²SCAN+rVV10 by our DFT code.", "known_error": "It was within 1.5 GPa of VASP's in 19 films. It depends on the quench, and isn't a prediction of a deposited film's stress.", "gpa": 1.2}, "thermal_conductivity": {"method": "Calculated by the harmonic theory of Allen and Feldman, in r²SCAN+rVV10 without spin, by our plane-wave PAW DFT code. That relaxed each cell's atoms again at its volume, to 0.003 eV/Å, and found its force constants by perturbation theory, at 500 eV and the k-point (¼, ¼, ¼). They were interpolated to 4×4×4 wavevectors, with the long-ranged forces of the Born charges. Those forces are left out in cells 1, 2, 4 and 5, where the filled and empty levels at that k-point, which may be a defect's, lie within 0.5 eV, and the levels there are smeared by 0.05 eV. A mode's diffusivity sums its couplings to the others by the heat flux, and we gave that sum's delta function a Gaussian's standard deviation of 1.2 meV, which is four spacings of the lower half of the modes. The modes have Bose–Einstein statistics, and the structure is frozen at every temperature. Anharmonicity, the long free paths of sound waves, any electrons' heat and a film's interfaces are left out.", "known_error": "It failed its check, and can read far too low. For 17 films of silicon nitride, silicon and carbon at room temperature, it gave a median 0.7 of the measured value, and 0.4 to 1.0 for eight in ten. It told them apart no better than one constant does. Hydrogenated silicon came out at a third of the measured value, and a bulk diamond-like carbon at under a tenth. Three carbon films read 0.8 to 1.5 at room temperature, and 0.4 to 0.9 at 100 K.", "numerical_tests": "In tests on ten networks' cells, more k-points moved the value at 300 K by 1% or less, and the Born charges' forces by up to 3%. Twice the atoms raised silicon's by 11%. VASP's force constants, with our own sum, agreed within about 1% in one cell.", "cautions": ["Some of these results are doubtful; see the notes after them."], "at_300_k_w_per_m_k": 0.561, "its_standard_error_over_the_cells": 0.01, "by_cell_at_300_k_w_per_m_k": {"1": 0.578, "2": 0.54, "3": 0.564, "4": 0.534, "5": 0.6, "6": 0.552}, "thermal_diffusivity_at_300_k_mm2_per_s": 0.326, "by_temperature_w_per_m_k": {"100 K": 0.338, "150 K": 0.439, "200 K": 0.5, "250 K": 0.537, "300 K": 0.561, "400 K": 0.589, "500 K": 0.603, "600 K": 0.612}, "notes_on_the_results": {"cautions": ["In cells 5 and 6, halving or doubling the Gaussian changes the value at 100 K by 10 to 13%."]}}, "minimum_thermal_conductivity": {"method": "Cahill and Pohl's formula, for comparison, with the speeds of sound from Voigt's averages of VASP's r²SCAN+rVV10 elastic constants. For those a learned potential proposed how the ions follow a strain.", "known_error": "For 17 films, the value at 300 K was a median 0.75 of the measured one, and 0.55 to 1.5 for eight in ten. It told them apart no better than one constant does.", "longitudinal_and_transverse_speeds_km_per_s": [6.85, 3.95], "at_300_k_w_per_m_k": 1.1, "at_high_temperature_w_per_m_k": 1.3}, "thermodynamics": {"method": "Our harmonic sums over the same r²SCAN+rVV10 modes of our DFT code, at constant volume.", "known_error": "They weren't checked against measurements. They leave out anharmonicity, expansion, the glass transition and the configurational entropy.", "heat_capacity_j_per_g_k": {"100 K": 0.306, "150 K": 0.481, "200 K": 0.625, "250 K": 0.738, "300 K": 0.823, "400 K": 0.94, "500 K": 1.01, "600 K": 1.06}, "vibrational_entropy_at_300_k_j_per_k_and_mole_of_atoms": 15.5, "zero_point_energy_mev_per_atom": 109.0}, "vibrations": {"method": "Our sums over the same harmonic r²SCAN+rVV10 modes and Allen–Feldman diffusivities of our DFT code, with the cells pooled. A participation ratio is 1 where all atoms share a mode's energy equally.", "known_error": "They weren't checked against measurements. In four cells of various glasses, VASP's wavenumbers agreed within about 5 cm⁻¹ (root mean square). So small a cell describes the lowest band poorly, and overstates a localised mode's participation ratio.", "columns": ["per cent of the modes", "their mean diffusivity in mm²/s", "per cent of the conductivity at 300 K", "their mean participation ratio at Γ", "per cent of the infrared intensity at Γ, by the Born charges of cells 3 and 6"], "by_wavenumber_per_cm": {"0 to 200": [22.7, 0.594, 62.4, 0.38, 1.6], "200 to 400": [22.2, 0.315, 28.3, 0.34, 4.3], "400 to 600": [25.8, 0.1, 8.3, 0.22, 9.9], "600 to 800": [11.5, 0.034, 0.8, 0.06, 30.6], "800 to 1000": [7.7, 0.02, 0.2, 0.05, 30.1], "1000 to 1200": [0.8, 0.003, 0.0, 0.02, 2.7], "1200 to 1400": [0.1, 0.0, 0.0, 0.01, 0.6], "1400 to 1600": [0.3, 0.002, 0.0, 0.01, 2.5], "1800 to 2000": [0.2, 0.0, 0.0, 0.01, 0.3], "2000 to 2200": [5.3, 0.003, 0.0, 0.01, 11.8], "2200 to 2400": [2.5, 0.004, 0.0, 0.01, 3.8], "3200 to 3400": [0.1, 0.0, 0.0, 0.01, 0.7], "3400 to 3600": [0.5, 0.0, 0.0, 0.01, 0.9], "3600 to 3800": [0.1, 0.0, 0.0, 0.02, 0.2]}}, "run_times": ["r²SCAN+rVV10 relaxation, perturbation theory and Allen–Feldman sums in our DFT code, 4 runs (122 atoms): 1,581 to 2,059 s each on 16 vCPUs (AMD EPYC).", "r²SCAN+rVV10 relaxation, perturbation theory with a field and Allen–Feldman sums in our DFT code, 2 runs (122 to 123 atoms): 1,966 to 2,046 s each on 16 vCPUs (AMD EPYC)."]}